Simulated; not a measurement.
{"formula": "BaLu2O4", "space_group": "Pnma", "property": "point defect", "of": {"defect": "interstitial Ba"}, "method": {"name": "HSE06 supercell at one k-point, with the atoms relaxed from where r²SCAN left them after a search in PBEsol, and corrected for its size", "program": "VASP 6.6.1, with our DFT code for the band gap and the permittivities, and pydefect 0.10.1 for the correction", "known_error": "This sort of defect wasn't checked systematically, but donors' levels deeper than 0.1 eV were 0.3 eV from measured ones on average, and anion vacancies' 0.5 eV; those tests had no relaxation in the hybrid."}, "notes": ["Charges from +2 to 0 were calculated, in a supercell of 84 atoms whose images lie 10.1 Å apart. There, at one mean-value k-point, away from Γ, VASP relaxed 29 defect structures with PBEsol, and then, with r²SCAN, the best at each charge that the defect held. A relaxation stops, often at its first step in the second functional, once it is predicted to gain under 4 meV more in the first or 8 meV in the second, and that gain is counted. One that runs out of steps may have up to 50 meV left. The size correction (after Kumagai and Oba) uses a static permittivity of 16.3 to 18.8 by axis.", "Only its likeliest places were calculated, so a lower one may have been missed. Only the nearest neighbours are listed, so longer bonds may be left out.", "The remaining notes are on the crystal's structure and ground state.", "The gap in r²SCAN is typically 20 to 30% too narrow, by our tests."], "caution": "Some of these results are doubtful; see the notes after them.", "structure": {"cell": {"a": 10.299, "b": 3.379, "c": 11.93}, "sites": [["Ba", "4c", 0.2463, 0.25, 0.1499], ["Lu", "4c", 0.0724, 0.25, 0.3897], ["Lu", "4c", 0.0782, 0.25, 0.8921], ["O", "4c", 0.07, 0.25, 0.5738], ["O", "4c", 0.2908, 0.25, 0.8461], ["O", "4c", 0.3866, 0.25, 0.5179], ["O", "4c", 0.4804, 0.25, 0.2825]], "relaxed_in": "r²SCAN", "starting_structure": "a calculated one from the Materials Project"}, "values": {"host_band_gap_eV": 4.72, "stable_charges": null, "transition_levels": [{"charges": "+2/+1", "above_valence_band_eV": null, "below_conduction_band_eV": null}, {"charges": "+1/0", "above_valence_band_eV": null, "below_conduction_band_eV": null}]}, "ground_state": {"method": "r²SCAN", "program": "our DFT code", "energy_above_hull_meV_per_atom": 0, "magnetic_order": "none"}, "notes_on_the_results": {"notes": ["VASP then relaxed the perfect cell and four of the defect's structures in HSE06, on the same lattice. The perfect cell's atoms moved by up to 0.01 Å, which gained 0.02 eV, and the defect's structures were given the same moves beforehand. The valence-band top is the perfect cell's highest level, moved by r²SCAN's step from its k-point to the true top. The gap of 4.72 eV is HSE06's by our DFT code on r²SCAN's structure, plus the 0.03 eV by which relaxing widened it at the cell's k-point.", "With r²SCAN, VASP also ran the states that are stable or nearly so in a larger supercell, of 168 atoms whose images lie 14.5 Å apart, but at a charge of +1, a carrier that was held in the first cell didn't stay localised there. So they all keep the first cell's energies, of which that state's is less sure than usual.", "As the Fermi level rises through the gap, the defect's charge seems to go from +2 to +1, then 0. (+2/+1) isn't settled: at a charge of +1, the study in r²SCAN, with self-interaction taken out, traps its electron, and the hybrid binds it less than that study does, and by under 0.6 eV if at all, starting from a structure from that study. (+1/0) isn't settled: at a charge of +1, the study in r²SCAN, with self-interaction taken out, traps its electron, and the hybrid binds it less than that study does, and by under 0.6 eV if at all, starting from a structure from that study. It isn't known whether the defect can turn negative.", "Counting from the valence-band top, the study from r²SCAN's energies, in HSE06's gap of 4.69 eV on r²SCAN's structure, has (+2/+1) at 4.18 eV; (+1/0) not settled. That study's energy at a charge of +1 isn't plain r²SCAN's, whose self-interaction tends to spread a carrier. The trapped electron's energy is taken from its orbital, as calculated in the same structure without that carrier. Not all of that study's levels are settled.", "At a charge of +2, it has 5 O at 2.31 to 2.71 Å, and one Ba atom has moved 0.8 Å away from it.", "At a charge of 0 it can rearrange, but the best such structure that was found misses being stable by 0.25 eV where it comes nearest: it has 4 O at 2.25 to 2.66 Å and 1 Lu at 2.66 Å, and one Lu atom has moved 0.7 Å away from it.", "The defect's own relaxation in HSE06 gained 0.03 eV at +2 and 0.03 eV at 0. With self-interaction taken out, the study in r²SCAN traps an electron 0.51 eV from the conduction-band bottom, at a charge of +1. Methods can differ by half an eV or more on such a carrier, even on one structure.", "These further numbers aren't settled. A state at a charge of +1 isn't counted, since a carrier is bound less than in r²SCAN with its self-interaction taken out. If it is counted, then by HSE06's own states, at +2, +1 and 0, (+2/+1) lies 0.29 eV below the conduction-band bottom, and (+1/0) lies 0.23 eV inside the conduction band.", "HSE06 often makes so wide a gap too narrow, by a few tenths of an eV or, in the widest, by over 2 eV, so levels may lie further from one edge or both than is given, and one just inside the true gap may be missed.", "The remaining notes are on the crystal's structure and ground state.", "Learned potentials relaxed some other structures of this formula and put them higher, and DFT didn't calculate them, so one may still be lower."]}, "run_times": {"this_property": ["Our DFT code, r²SCAN single point (28 atoms, 24 k-points): 40 s on 4 vCPUs (Intel Xeon Platinum 8259CL).", "Our DFT code, HSE06 single point with band energies (28 atoms, 12 k-points, bands at 3 k-points): 2.3 min on 16 vCPUs (AMD EPYC).", "Our DFT code, r²SCAN single point with band energies (28 atoms, 48 k-points, bands at 4 k-points): 24 s on 4 vCPUs (AMD EPYC 9R45).", "Our DFT code, r²SCAN DFPT Γ-point phonons, permittivity and Born charges with their ground state (28 atoms, 24 k-points, further k-points of its own for the field's response): 7 s on one H100 GPU.", "pydefect, finite-size charge corrections, 30 runs: 2 to 6 s each on 4 vCPUs, summing to 79 s.", "Its runs, timed or not, include those on the perfect crystal, and the semilocal search for the defect's structures."]}}